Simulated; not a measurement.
{"formula": "AgSbSBr2", "space_group": "Cmcm", "property": "effective masses", "method": {"name": "r²SCAN+rVV10 without spin–orbit coupling or phonons, as the bare bands' conductivity masses, averaged over each edge's carriers at 300 K", "program": "The DFT code and BoltzTraP2 26.3.1"}, "notes": ["The layers lie in the ac plane.", "A carrier's mass is the harmonic mean over directions.", "The distance to the next band is the least at one k-point, among the states within 0.1 eV of the edge.", "Spin–orbit coupling on its heavy atoms can change the masses markedly.", "Coordinates of k are in the reciprocal axes of the conventional cell.", "The remaining notes are on the crystal's structure and ground state.", "r²SCAN+rVV10 puts Cu's and Ag's filled d levels too high, so such a compound's gap is typically 1 to 2 eV too narrow, and can close."], "caution": "Some of these results are doubtful; see the notes after them.", "structure": {"cell": {"a": 3.921, "b": 14.362, "c": 9.064}, "sites": [["Ag", "4a", 0, 0, 0], ["Sb", "4c", 0, 0.3072, 0.25], ["S", "4c", 0, 0.9232, 0.25], ["Br", "8f", 0, 0.35, 0.5586]], "relaxed_in": "r²SCAN+rVV10", "starting_structure": "a calculated one, made by putting other elements into a structure from the Materials Project or the Crystallography Open Database and relaxing it with the learned potential PET-OMat"}, "values": {"electron_mass_mₑ": 0.33, "electron_masses_by_direction_mₑ": {"along a": 0.17, "along c": 0.32, "along b": 4.2}, "electron_mass_within_layers_mₑ": 0.22, "electron_density_of_states_mass_mₑ": 0.66, "effective_density_of_conduction_states_at_300_K_per_cm3": 1.3e+19, "conduction_bottom_at": "zone-boundary point k = (0, 1, 0)", "distance_to_the_next_conduction_band_eV": 0.84, "hole_mass_mₑ": 0.95, "hole_masses_by_direction_mₑ": {"along c": 0.7, "along b": 0.72, "along a": 3.1}, "hole_mass_within_layers_mₑ": 1.1, "hole_density_of_states_mass_mₑ": 1.2, "effective_density_of_valence_states_at_300_K_per_cm3": 3.5e+19, "valence_top_at": "zone-boundary point k = (0, 1, 0)", "distance_to_the_next_valence_band_eV": 0.48}, "ground_state": {"method": "r²SCAN+rVV10", "program": "dft", "energy_above_hull_meV_per_atom": 28, "magnetic_order": "none"}, "notes_on_the_results": {"notes": ["The gap of these bands, 0.53 eV, is well under HSE06's with spin–orbit coupling, 1.08, so a light band's mass is probably too light."], "on_the_method": {"known_error": "These bands' gap is far from HSE06's, which our tests don't cover, and a light band's mass can then be off by a factor of two or more."}}, "run_times": {"this_property": ["r²SCAN+rVV10 single point with band energies, 6 runs (10 atoms, 120 k-points): from 12 s (bands at 64 k-points) to 20 s (bands at 320 k-points) on 16 vCPUs (Intel Xeon), summing to 91 s.", "BoltzTraP2, band interpolation and Boltzmann transport (10 atoms, 3 bands, 786 irreducible k-points): 25 s on 4 vCPUs (Intel Xeon).", "Together these used 26 vCPU-minutes."]}}